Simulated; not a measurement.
{"formula": "Sc4CCl5", "space_group": "C2/m", "property": "optical response and colour of a metal", "method": {"name": "r²SCAN", "program": "dft", "known_error": "In our tests on 21 metals, its reflectance near 633 nm missed the measured one by 4 percentage points in the median, but by 19 to 28 in copper, TiN and AuAl₂, and in an earlier test by 38 in VN."}, "notes": ["The spectrum is that of independent particles, without local fields or spin–orbit coupling. The free electrons' damping isn't calculated, but taken as 0.1 eV. The transitions between bands are smeared by 0.1 eV, and their lifetimes, which would smooth peaks and dips, are left out.", "A reflectance is a flat surface's at normal incidence, and the colour is that of its mirror reflection in daylight. They and ε are means over polarisations. The film is free-standing and has that mean ε, and the sunlight is AM1.5G. The sphere is far smaller than the wavelength, and a value for a range is a mean over photon energy. The dip is the lowest clear local minimum from 390 to 750 nm, and its place is only rough.", "The lowest plasmon is taken as the first energy at which ε₁ rises through zero with an ε₂ under 2, or under 5 if that zero is sharp. The strongest peak of energy loss can lie far higher."], "caution": "Some of these results are doubtful; see the notes after them.", "values": {"unscreened_plasma_energy_of_free_electrons_eV": 2.05, "least_unscreened_plasma_energy_over_polarisations_eV": 0.65, "polarisation_of_plasmon_and_onset": "in the direction in which the crystal conducts best", "lowest_plasmon_eV": 2.49, "interband_onset_eV": null, "width_of_clear_window_above_plasmon_eV": 0.0, "reflectance_percent": {"450 nm": 17, "550 nm": 36, "633 nm": 28, "650 nm": 26}, "permittivity_at_633_nm": {"ε1": 5.7, "ε2": 7.1}, "dip_in_reflectance": {"wavelength_nm": 670, "reflectance_percent": 26}, "interband_ε2": {"0.5 eV": 4.4, "0.75 eV": 5.0, "1 eV": 3.3, "1.25 eV": 2.4, "1.5 eV": 3.8, "2 eV": 7.7, "3 eV": 2.1, "5 eV": 3.0}, "colour_CIELAB": {"L*": 64, "a*": -13, "b*": 24, "C*": 27}, "sunlight_absorbed_by_an_opaque_piece_percent": 68, "daylight_through_a_10_nm_film_percent": 55, "width_of_hyperbolic_range_eV": 1.14, "absorption_of_a_small_sphere_in_water_um2_per_um3": {"400 to 700 nm": 21, "700 to 1350 nm": 11}, "mean_interband_ε2_from_800_to_2500_nm": 3.6}, "structure": {"cell": {"a": 15.986, "b": 3.498, "c": 7.276, "beta": 103.39}, "sites": [["Sc", "4i", 0.1413, 0, 0.0763], ["Sc", "4i", 0.4998, 0, 0.206], ["C", "2a", 0, 0, 0], ["Cl", "2c", 0, 0, 0.5], ["Cl", "4i", 0.33, 0, 0.1633], ["Cl", "4i", 0.3354, 0, 0.6643]], "relaxed_in": "r²SCAN", "starting_structure": "a calculated one, made by putting other elements into a structure from the Materials Project or the Crystallography Open Database and relaxing it with the learned potential PET-OMat"}, "ground_state": {"method": "r²SCAN", "program": "dft", "energy_above_hull_meV_per_atom": 0, "magnetic_order": "none"}, "notes_on_the_results": {"notes": ["The free electrons' plasma energy is 2.05 eV (3.4 along b, 0.8 at 28° from c and 0.7 at 42° from a). The plasmon is given for light polarised in the direction in which the crystal conducts best. That polarisation's ε₁ first rises through zero at 1.75 eV, but with an ε₂ of 2.5 that is too damped to count as a plasmon. With such a loss a zero counts only if its width is under a fifth of its energy, and this one's width is 0.63 eV. The lowest zero that is sharp, or has little loss, is the plasmon at 2.49 eV.", "Up to 8 eV, the mean ε₂ of the transitions between bands has local peaks of 5.3 at 0.6 eV, 8.6 at 2.1 eV, 4.2 at 5.2 eV and 3.7 at 5.9 eV. For light polarised in the direction in which the crystal conducts best, the ε₂ of the transitions between bands is already over 1 at 0.3 eV, the lowest energy that is looked at, so no onset is given. But it falls under 1 higher up. Counting only energies below 5 eV, it stays there longest from 2.54 eV, and that stretch ends at 3.86 eV. It is over 1 at the plasmon, so no clear window, in which it would stay under 1, opens there.", "At 633 nm, by axis, ε is 2.1 + 3.1i along b, 5.9 + 4.9i at 13° from c and 9.2 + 13i at 26° from a. Depending on the polarisation, the reflectance runs from 16 to 42%, a contrast of 26 points.", "Between 0.5 and 5 eV, a small sphere of it in water absorbs with its most prominent peak at 2.33 eV, where its cross-section for each volume is 32 μm² per μm³ and ε is −1.2 + 2.5i for the polarisation that absorbs most. The sphere's plasmon needs ε₁ near −3.5 and a small ε₂.", "From 0.3 eV, the lowest energy that is looked at, to 1.44 eV the crystal is hyperbolic: ε₁ is negative for one polarisation and positive for another, and in both larger in size than ε₂. The loss matters least at 0.33 eV, where ε is −112 + 33i along b and 12 + 4.3i perpendicular to the bc plane. Its upper end is set by the negative ε₁, and just beyond it ε is −2.7 + 2.7i along b.", "Its free electrons move almost only along one direction. Such a metal often opens a gap by a Peierls distortion, which needs a larger cell or less symmetry than the relaxation allows."]}, "run_times": {"this_property": ["r²SCAN single point with independent-particle optics (10 atoms, 360 k-points, 180-point k-mesh for the optics, 120 bands, k·p interpolation between the k-points): 33 s on 16 vCPUs (Intel Xeon)."]}}